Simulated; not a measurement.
{"step": "AlCl3* → AlCl2* + Cl*", "face": "W(110)", "about": "Part of a network of reactions for the thermal atomic layer deposition of W on itself. The slab was cut from the crystal at rev-vdW-DF2's lattice (a = 3.172 Å), and is 6.7 Å thick, with its lowest 50% of atoms held. In rev-vdW-DF2's tests of this slab with Cl, CO and an adatom, a finer k-mesh than the energies' moved an energy of adsorption by up to 0.04 eV (2.1%), a wider cell (where the site was the same) by 0.010 eV (0.5%), and more held layers by 0.02 eV (0.8%), where the percentages are of those energies' mean size.", "method": "Plane-wave PAW DFT in our DFT code. rev-vdW-DF2 made the structures and vibrations, from starts that learned potentials proposed, and r²SCAN+rVV10, optB88-vdW and RPBE are single points on those structures. optB88-vdW is close kin to rev-vdW-DF2, so their agreement shows little, and RPBE has no dispersion, so it binds large fragments too weakly. A star marks what is adsorbed. Each fragment is alone in its cell on a clean face, where a film that grows is crowded and rough. Energies are electronic, with no zero-point energy unless they say so. The slab is W64, with its lowest 32 atoms held, in a cell of 1.14 nm² by 25 Å, with a dipole correction. Its k-mesh is 3×3 for structures and 3×3 for energies, which are extrapolated from a Gaussian smearing of 0.2 eV. Each energy had a search for lower electronic states. rev-vdW-DF2's also tested for a magnet, and the other methods have spin only where it found one. Wavenumbers are with the slab held still, so by the reduced mass the stretch of a bond to one of its atoms is too low, by up to about half where that atom is much the lighter. Reactants and products are each at their lowest found, and apart, from runs that aren't among those timed here. For a metal complex that any cycle doses, a whole silane, H2, O2, O3 and N2O, that is only among the forms in which it lands from the gas. Free molecules and solids were relaxed in rev-vdW-DF2 too, in cells and meshes of their own, and each method has one cutoff for them and the slab. Atoms count as bonded within 1.22 times the sum of their covalent radii plus 0.1 Å, and hollows of different stacking aren't told apart.", "search": "The learned potential PET-MAD began 18 scans and 40 guesses with the bonds half made, and refined the lowest, which it also tried at 24 other places. Another learned potential climbed from 32 copies of the lowest tops. DFT tried 4 of the lowest paths, and a lower one may exist. Moves between sites and conformers are taken to be faster than the step. One calculator jumped between all these structures, which is the likely cause of any warning on its trajectory's energy.", "known_errors": ["Against 15 barriers of small molecules on Ru, Rh, Ir and NiAl, derived from measurements (three are those of functionals that match molecular beams, one of them RPBE), the mean absolute error was 0.41 eV (46% of the mean size) in rev-vdW-DF2, 0.50 (55%) in r²SCAN+rVV10, 0.35 (39%) in optB88-vdW and 0.16 (18%) in RPBE. On average rev-vdW-DF2 put the 7 from the gas 0.56 eV (77%) too low, the 5 splittings on the surface 0.29 eV (31%) too low and the 3 recombinations 0.28 eV (22%) too high. In rev-vdW-DF2, 29 differences between them of over 0.2 eV (0.87 on average) were 58% off, and 86% had the right sign. So rev-vdW-DF2 missed our pass mark (0.2 eV and 25%, with differences under 50% off and 85% right in sign). RPBE met it. Trends between faces are barely tested. No measured case had a halogen, a precursor or a large ligand, or was on Mo or a silicide.", "In all 26 whole reactions that were checked against tabulated enthalpies (of metal halides, carbonyls and RuO₄), all four methods put the way from the gaseous precursor to the film too far uphill, by a mean 1.6 to 1.9 eV a molecule (47% to 57% of the mean size). Their spread doesn't show this error, and how it's shared among the steps is unknown.", "A random 162 steps were searched again on PET-MAD alone, about three times as hard and from another seed. In rev-vdW-DF2 its top was over 0.1 eV lower (about 14% of a typical barrier) in 24, and that much higher in 11. Only 10 of the lower ones were converged saddles that lead to the products, and those were at most 0.5 eV lower.", "As a test of the program alone, VASP made r²SCAN+rVV10 single points on the same structures for 1099 steps of smaller fragments without spin. Its barriers differed from our DFT code's by a mean 0.004 eV (0.6% of their mean size), and by at most 0.03."], "outcome": "The top is a saddle that was converged on DFT's forces, with a negative curvature along its mode. DFT relaxations from its two sides gave the structures before and after it. Those could stop at 0.05 eV/Å, so either may be a shelf and no true minimum.", "top_above_the_reactants_eV": {"rev-vdW-DF2": 0.02, "r²SCAN+rVV10": 0.05, "optB88-vdW": 0.08, "RPBE": 0.16, "range": "0.14 eV, of values near zero (0.06 eV without RPBE)"}, "top_above_the_free_molecule_eV": {"rev-vdW-DF2": -2.43, "r²SCAN+rVV10": -2.68, "optB88-vdW": -2.35, "RPBE": -1.26, "range": "1.42 eV, 65% of their mean size (0.33 eV without RPBE)", "signs": "agree"}, "reaction_energy_eV": {"rev-vdW-DF2": -0.33, "r²SCAN+rVV10": -0.37, "optB88-vdW": -0.22, "RPBE": -0.01, "range": "0.36 eV, 155% of their mean size (0.15 eV without RPBE)", "signs": "too near zero to tell"}, "rates": {"about": "By transition-state theory, at kT/h over the highest in free energy of the top and the two sides, with no tunnelling, diffusion or count of equivalent paths. Where two fragments meet, a constant is per site, and is to be multiplied by both coverages. The adsorbate's atoms vibrate harmonically on a rigid slab, with imaginary modes and those under 50 cm⁻¹ raised to that, which understates the entropy of what is loosely bound.", "°C": [200, 300, 400], "forward": {"rev-vdW-DF2_zero_point_change_to_the_top_eV": -0.02, "rev-vdW-DF2_prefactor_over_the_top_at_300_°C_per_s": "4.0e+12", "log10_rate_constant_per_s": {"rev-vdW-DF2": [12.6, 12.6, 12.6], "r²SCAN+rVV10": [12.2, 12.3, 12.4], "optB88-vdW": [12.0, 12.1, 12.2], "RPBE": [11.1, 11.4, 11.6], "range": [1.5, 1.2, 1.0], "range_without_RPBE": [0.6, 0.5, 0.4]}}, "backward": {"rev-vdW-DF2_zero_point_change_to_the_top_eV": -0.02, "rev-vdW-DF2_prefactor_over_the_top_at_300_°C_per_s": "1.7e+13", "log10_rate_constant_per_s": {"rev-vdW-DF2": [9.7, 10.4, 10.8], "r²SCAN+rVV10": [8.9, 9.7, 10.2], "optB88-vdW": [10.2, 10.8, 11.1], "RPBE": [11.5, 11.9, 12.1], "range": [2.6, 2.2, 1.9], "range_without_RPBE": [1.3, 1.1, 0.9]}}, "from_the_gas": {"about": "Of an ideal gas that is trapped at every collision, and then either leaves or takes this step, on 15 sites a nm².", "collisions_per_site_and_s_at_10_Pa": [7000.0, 6400.0, 5900.0], "log10_chance_per_collision": {"rev-vdW-DF2": [0.0, 0.0, 0.0], "r²SCAN+rVV10": [0.0, 0.0, 0.0], "optB88-vdW": [0.0, 0.0, 0.0], "RPBE": [0.0, 0.0, 0.0], "range": [0.0, 0.0, 0.0], "range_without_RPBE": [0.0, 0.0, 0.0]}}}, "in_rev-vdW-DF2": {"apart": {"AlCl3*": "Al to 3 W; Cl to 1 W (×2)", "AlCl2*": "Al to 3 W; Cl to 1 W (×2)", "Cl*": "Cl to 3 W"}, "along_the_path": {"before": {"eV_against_the_top_on_the_structures_mesh": 0.0, "parting_Al1–Cl4_Å": 2.5, "bonded": "Al to 3 W; Cl to 2 W (×2)"}, "top": {"eV_against_the_top_on_the_structures_mesh": 0.0, "parting_Al1–Cl4_Å": 2.57, "bonded": "Al to 3 W; Cl to 2 W (×2)"}, "after": {"eV_against_the_top_on_the_structures_mesh": -0.26, "parting_Al1–Cl4_Å": 3.26, "bonded": "Al to 3 W; Cl to 2 W; Cl to 3 W"}}, "at_the_top": {"bonds_to_the_slab_Å": {"Al1–W(s)": [2.57, 3.09, 3.1], "Cl2–W(s)": [2.59, 2.63], "Cl4–W(s)": [2.61, 2.62]}, "own_bonds_Å": {"Al1–Cl2": 2.53, "Al1–Cl3": 2.11, "Al1–Cl4": 2.57}, "bader_charge_e": -0.5, "bader_charges_e": {"Al1": 1.66, "Cl2": -0.69, "Cl3": -0.79, "Cl4": -0.68}, "work_function_eV": {"clean": 5.02, "with_it": 5.25}, "d_band_centre_of_the_bonded_atoms_when_clean_eV": 0.0, "largest_move_of_a_slab_atom_Å": 0.09, "wavenumbers_cm-1": "21i 52 60 86 90 104 114 153 185 225 241 535", "structure_Å": "Al1 0.00 0.00 2.33; Cl2 -1.47 2.06 2.27; Cl3 0.45 0.01 4.39; Cl4 -1.75 -1.88 2.22; W(s) -1.95 -0.52 -0.02; W(s) 0.91 -0.46 -0.03; W(s) -0.02 2.10 0.07; W(s) -2.82 2.12 0.06; W(s) -0.93 -3.08 0.06"}}, "doubts": ["Some of these results are doubtful; see the notes after them."], "notes_on_the_results": {"doubts": ["AlCl2* has a pose 0.23 eV lower in rev-vdW-DF2 that counts as broken, though its Al–Cl distance is only 3.06 Å, so its energy depends on where a bond is taken to end.", "On PET-MAD the molecule broke as it landed in 49 of 112 tries, so it probably also has a faster way to split than this one."]}, "run_times": ["a search for a fragment's poses with the learned potential PET-MAD (68 atoms): 381 s on 16 vCPUs (AMD EPYC).", "a search for a step's saddles with the learned potential PET-MAD (68 atoms): 913 s on 16 vCPUs (Intel Xeon).", "rev-vdW-DF2 search for a saddle and its ends in our DFT code, with the learned potential PET-MAD choosing the steps, 2 runs (68 atoms): 829 to 1,177 s each on 16 vCPUs (AMD EPYC).", "rev-vdW-DF2 relaxation of a slab in our DFT code (64 atoms): 78 s on 16 vCPUs (Intel Xeon).", "rev-vdW-DF2 single point on a slab in our DFT code, with a search for lower electronic states, 3 runs (64 to 68 atoms): 122 to 322 s each on 16 vCPUs (AMD EPYC, Intel Xeon).", "r²SCAN+rVV10 single point on a slab in our DFT code, with a search for lower electronic states, 2 runs (64 to 68 atoms): 151 to 481 s each on 16 vCPUs (AMD EPYC, Intel Xeon).", "optB88-vdW single point on a slab in our DFT code, with a search for lower electronic states, 2 runs (64 to 68 atoms): 45 to 60 s each on 16 vCPUs (AMD EPYC).", "RPBE single point on a slab in our DFT code, with a search for lower electronic states, 2 runs (64 to 68 atoms): 29 to 35 s each on 16 vCPUs (AMD EPYC).", "searches for saddles and their ends with a learned potential, and not DFT (68 atoms): 15 s on one shared H100.", "rev-vdW-DF2 force constants of an adsorbate by finite differences in our DFT code (68 atoms): 1,270 s on 16 vCPUs (Intel Xeon)."]}